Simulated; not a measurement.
{"material": "amorphous SiO₂/largely crystalline HfO₂ with an oxide layer of 75% Ag and 25% B", "family": "dipole layers between amorphous silica and largely crystalline hafnia", "design": {"dopant": "B", "codopant": "Ag", "share": 75}, "added_cations_1e14_per_cm2": {"Ag": 5.44, "B": 1.81}, "method": "Learned potentials made this structure. NEP89 quenched the two films, and PET-MAD relaxed them, and then, with every mass set to 25 u, melted the middle of the stack at 5000 K, held it at 3200 K for 4.5 ps, cooled it to 1400 K in 9 ps and then to 100 K, and relaxed it. r²SCAN in our DFT code at 500 eV (PAW, Γ point, dipole correction) then relaxed it for up to 12 steps, towards 0.12 eV/Å. Atoms tagged 0 stayed where the potentials put them, and those tagged 2 moved as one body. The undoped stacks' and crystalline oxides' values were calculated beforehand in our DFT code, with the same PAW files. A threshold shift is the vacuum step of a blank, which is the same stack with a layer of HfO₂, less this stack's.", "check_against_measurements": {"summary": "This method missed its check against measured shifts twice. At first, against the stack with no layer, only three of La, Al, Y, Mg and Sc had the right sign, where four were asked. The blank was brought in after that, and Ti, Ta, Sr and three lanthanides were tried, the last with Y standing in for them in the melt. Differences between layers were then 0.32 V off (root mean square), where 0.25 was allowed and predicting no change gives 0.44. Against the blank, ten of the 11 shifts were too negative, and two of the three measured as positive weren't reproduced. The most negative shift was about twice the largest reported for it, and for the four new elements with negative measured shifts, differences were no better than predicting none. So the check supports a large change's direction, and not its size. Most measured doses are unknown, and two values are inferred from abstracts. The other elements, and the gap, thickness and energy, are unchecked.", "properties": {"threshold shift": {"bar": "missed, with differences between layers 0.32 V off, where 0.25 was allowed and predicting no change gives 0.44, and two of three measured positive shifts not reproduced", "least_change_taken_as_resolved": "0.75 V"}}}, "limits": "There is no silicon channel, gate metal or fixed charge, and the layer was put at the interface by hand. The potentials have no explicit long-range electrostatics. PET-MAD's energies favour large dipoles more than r²SCAN's do, so it probably exaggerates differences between layers. The slab's free faces can set its gap. The melt's height is fixed by an assumed volume for each oxide, which the added thickness mostly repeats.", "zero_of_the_shifts": "The blank only adds HfO₂ to HfO₂, which should shift nothing, yet its vacuum step lies 0.26 ± 0.05 V from that of the stack with no layer, for an unknown cause. So the zero of these shifts is unsure by about that much, and those from the blank were mostly more negative than the measured ones.", "cells": 124, "threshold_shift_V": {"mean": -0.777, "standard_error": 0.094}, "added_thickness_angstrom": {"mean": 1.978, "standard_error": 0.028}, "slab_gap_r2SCAN_plus_HSE06_opening_eV": {"mean": 3.316, "standard_error": 0.064}, "energy_per_cation_from_crystalline_oxide_eV": {"mean": -0.004, "standard_error": 0.031}, "single_cells_shifts_V": [1.28, -0.54, -0.71, -0.94, -0.56, -1.14, -0.69, -2.31, -0.9, -0.37, -1.68, 0.69, -0.6, -0.89, -0.73, -0.08, -0.86, -1.82, -0.92, 0.37, -1.44, -0.88, -0.65, -2.21, -0.03, 0.37, -2.8, -2.29, -2.0, 0.52, -1.36, -1.69, -0.65, -0.7, 0.21, -3.81, -0.97, -0.47, -2.18, -0.99, -2.06, 0.62, -2.33, -0.43, 0.53, -0.58, 0.21, -0.27, -0.94, 0.38, 0.05, -0.64, -0.48, 1.85, -0.82, -0.39, -1.82, -0.54, -0.62, -1.39, -1.33, 0.15, -1.25, -0.66, -2.47, -1.37, -0.56, -1.32, -0.6, -0.96, -0.15, 1.38, -1.69, -0.17, -1.02, -3.02, -1.08, -2.1, -1.31, -0.31, 0.69, -2.88, -2.31, 0.0, 0.7, -0.53, -1.12, -0.78, -1.65, 0.32, -1.04, 0.99, 0.34, 0.62, -2.45, 0.17, -1.07, -1.32, -0.08, -0.03, -0.62, 0.33, -0.75, -0.93, 1.77, -1.56, -0.64, -1.0, -0.28, 0.39, -0.49, -1.36, -1.83, -1.0, -3.2, -1.0, 1.49, -0.81, -0.24, -1.41, -1.87, -0.51, -2.91, 0.48], "report": "Means over 124 cells, each ± its standard error. Learned potentials melted, quenched and relaxed them, and r²SCAN relaxed their middles further.\nLeft out: 2 because the gap was under 0.2 eV; 2 because an atom of the melt reached an outer face.\nThreshold shift from the blank: −0.78 ± 0.09 V. Single cells scatter by 1.05 V, with quartiles of −1.36, −0.72 and −0.13 V.\nThat is a dipole of −0.28 ± 0.03 D for each added cation, counted positive where the hafnia's side is positive.\nFrom the stack with no layer, the shift would be −0.51 ± 0.10 V. The check against measurements didn't settle which zero is better.\nFormal ionic charges on the same atoms, with no electronic screening, would give −1.41 ± 0.35 V from the blank.\nIn 4 of the cells, HSE06 at fixed atoms moves the shift by −0.03 ± 0.03 V. That isn't included.\nNo measured shift was compared for Ag.\nNo measured shift was compared for B.\nAg: effective coordination number 3.0, with Ag–O bonds of 2.29 Å. Of its oxygens, 47% also bind Si and 64% Hf. Its depths have a standard deviation of 1.9 Å.\nB: effective coordination number 3.0, with B–O bonds of 1.37 Å. Of its oxygens, 25% also bind Si and 70% Hf. Its depths have a standard deviation of 2.1 Å.\nAgainst the stack with no layer, Si–O–Si bridges change by −0.2 ± 0.2 a cell, and oxygens on just one Si by +0.5 ± 0.4. Against the blank, whose HfO₂ itself opens about two bridges, they change by +1.9 ± 0.2 and −3.7 ± 0.4.\nThickness added to the stack with no layer: +1.98 ± 0.03 Å. The melt was held 2.01 Å taller, by an assumed 27.6 Å³ for each added cation with its oxygen, so this thickness mostly repeats an input.\nGap of the whole slab: 3.32 ± 0.06 eV, against 5.09 in the blank. It is r²SCAN's mean of 2.25 eV, plus the 1.06 eV that HSE06 adds in 4 of the cells.\nIn r²SCAN the highest filled state lies 51% on Ag, 46% on O, with 6% in the two unmelted outer layers. In r²SCAN the lowest empty state lies 48% on Ag, 41% on O, 6% on Hf, with 7% in the two unmelted outer layers. A state's shares are as our DFT code divides it among the atoms, and another division would give other shares.\nEnergy to take in a cation from Ag₂O (space group 224, relaxed in r²SCAN in VASP) and B₂O₃ (space group 152, relaxed in r²SCAN in VASP): −0.00 ± 0.03 eV. It includes what the fast quench leaves in the glass.\nr²SCAN's root mean square force on the melted atoms was 0.23 eV/Å before it relaxed them. The largest force left in a cell has a median of 0.10 eV/Å, and is at most 1.60.", "run_times": ["melt and quench of 2 cells with the learned potential PET-MAD, 64 runs (158 atoms): 3,214 to 6,331 s each on 4 vCPUs (AMD EPYC, Intel Xeon).", "r²SCAN relaxation in our DFT code, 126 runs (158 atoms): 135 to 856 s each on 16 vCPUs (AMD EPYC, Intel Xeon).", "HSE06 single point in our DFT code, 4 runs (158 atoms): 378 to 540 s each on 16 vCPUs (AMD EPYC)."]}